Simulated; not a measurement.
{"formula": "Rh5Ir", "space_group": "P4/mmm", "property": "Mössbauer parameters", "of": {"nucleus": "193Ir"}, "method": {"name": "r²SCAN", "program": "dft", "known_error": "These runs use's own PAW data, which differ from the ground state's."}, "notes": ["Spin–orbit coupling is left out, which can move the gradients at and beside Ir. In our tests it moved some heavy elements' by next to nothing, and Bi's in Bi₂Se₃ by over half."], "values": {"sites": {"Ir": {"isomer_shift_mm_per_s": 0.55, "quadrupole_splitting_mm_per_s": 0.22, "Vzz_1e21_V_per_m2": 1.45, "asymmetry": 0, "Vzz_axis": "along c"}}}, "structure": {"cell": {"a": 2.692, "c": 11.423}, "sites": [["Rh", "1a", 0, 0, 0], ["Rh", "2g", 0, 0, 0.3339], ["Rh", "2h", 0.5, 0.5, 0.1654], ["Ir", "1d", 0.5, 0.5, 0.5]], "relaxed_in": "r²SCAN", "starting_structure": "a calculated one from the Alexandria database"}, "ground_state": {"method": "r²SCAN", "program": "dft", "energy_above_hull_meV_per_atom": 7, "magnetic_order": "none"}, "notes_on_the_results": {"notes": ["The parameters are for atoms at rest. Velocities are for the γ ray of 73 keV. The splitting has the sign of eQVzz, for the ground level's tabulated quadrupole moment Q of +751 mb (Stone, IAEA, INDC(NDS)-0833, 2021).", "By Löwdin's projections in the DFT code, Ir's d orbitals hold 7.82 electrons, and dxy + dx²−y² − (dxz + dyz)/2 − dz² is −0.01, with z along the axis of Vzz. These counts move charge from anions to cations, so they compare only between sites with like neighbours, and to about 0.03 electron. A positive imbalance makes Vzz more positive, but uneven p orbitals, which aren't counted, often outweigh it.", "The isomer shift is against Ir metal, from the density at the nucleus by a straight line that is fitted to the measured shifts of 7 sites. So few sites make the known error itself unsure, and five of them are complex ions, which we calculated in salts of our own choice."]}, "run_times": {"this_property": ["r²SCAN single point with electric field gradients (6 atoms, 4,500 k-points): 41 s on 4 vCPUs (Intel Xeon).", "r²SCAN single point with electric field gradients on a coarser k-mesh as a check (6 atoms, 2,312 k-points): 20 s on 4 vCPUs (Intel Xeon).", "r²SCAN single point (6 atoms, 972 k-points): 21 s on 4 vCPUs (Intel Xeon).", "Together these used 5.5 vCPU-minutes."]}}